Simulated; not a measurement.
{"formula": "NaCdPSe4", "space_group": "I-4", "property": "Bader charges", "method": {"name": "r²SCAN+rVV10, with Bader's analysis of the density", "program": "our DFT code", "known_error": "In our tests on over 100 crystals, our DFT code's and VASP's mean charges of an element differed by 0.01 e in the median, and by about 0.3 e at most, in perchlorates, where our DFT code's match a calculation with all the electrons."}, "notes": ["A Bader charge is not an oxidation state: in a salt it's usually smaller, and in an alloy it also counts how the atoms share the space.", "Our own script averages the atoms' charges, and gives any maximum of the density on a bond between two like atoms of a non-metal or metalloid to those atoms.", "The remaining notes are on the crystal's structure and ground state.", "The gap in r²SCAN+rVV10 is typically 20 to 30% too narrow, by our tests."], "structure": {"cell": {"a": 6.683, "c": 9.314}, "sites": [["Na", "2a", 0, 0, 0], ["Cd", "2b", 0, 0, 0.5], ["P", "2c", 0, 0.5, 0.25], ["Se", "8g", 0.1968, 0.2817, 0.3598]], "relaxed_in": "r²SCAN+rVV10", "starting_structure": "a calculated one from the Alexandria database"}, "values": {"mean_charges_e": {"Na": 0.85, "Cd": 0.81, "P": 0.57, "Se": -0.56}, "mean_basin_volumes_Å3": {"Na": 10.3, "Cd": 21.9, "P": 15.5, "Se": 38.6}}, "ground_state": {"method": "r²SCAN+rVV10", "program": "our DFT code", "energy_above_hull_meV_per_atom": 81, "magnetic_order": "none"}, "notes_on_the_results": {"notes": ["The basins leave out 3% of the cell, where the density is under 0.001 electrons per bohr³."]}, "run_times": {"this_property": ["Our DFT code, r²SCAN+rVV10 single point with Bader charges (7 atoms, 192 k-points): 56 s on 4 vCPUs (Intel Xeon)."]}}